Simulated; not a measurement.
{"formula": "Sc2MgZn5", "space_group": "Amm2", "property": "optical response and colour of a metal", "method": {"name": "r²SCAN", "program": "dft", "known_error": "In our tests on 21 metals, its reflectance near 633 nm missed the measured one by 4 percentage points in the median, but by 19 to 28 in copper, TiN and AuAl₂, and in an earlier test by 38 in VN."}, "notes": ["The spectrum is that of independent particles, without local fields or spin–orbit coupling. The free electrons' damping isn't calculated, but taken as 0.1 eV. The transitions between bands are smeared by 0.1 eV, and their lifetimes, which would smooth peaks and dips, are left out.", "A reflectance is a flat surface's at normal incidence, and the colour is that of its mirror reflection in daylight. They and ε are means over polarisations. The film is free-standing and has that mean ε, and the sunlight is AM1.5G. The sphere is far smaller than the wavelength, and a value for a range is a mean over photon energy.", "The lowest plasmon is taken as the first energy at which ε₁ rises through zero with an ε₂ under 2, or under 5 if that zero is sharp. The strongest peak of energy loss can lie far higher. Over 8 eV ε₁ often grazes zero, so the plasmon can be many eV wide, and another zero could have counted. Its energy hasn't been tested against measurement."], "caution": "The crystal's structure or ground state is in some doubt; see the notes after the results.", "values": {"unscreened_plasma_energy_of_free_electrons_eV": 4.68, "least_unscreened_plasma_energy_over_polarisations_eV": 4.16, "polarisation_of_plasmon_and_onset": "along a", "lowest_plasmon_eV": 13.23, "interband_onset_eV": null, "reflectance_percent": {"450 nm": 52, "550 nm": 54, "633 nm": 60, "650 nm": 61}, "permittivity_at_633_nm": {"ε1": -6.4, "ε2": 16}, "interband_ε2": {"0.5 eV": 81, "0.75 eV": 45, "1 eV": 35, "1.25 eV": 27, "1.5 eV": 22, "2 eV": 15, "3 eV": 12, "5 eV": 9.7}, "plasmonic_quality_−ε1/ε2_at_633_nm": 0.4, "colour_CIELAB": {"L*": 79, "a*": 3, "b*": 3, "C*": 4}, "sunlight_absorbed_by_an_opaque_piece_percent": 37, "daylight_through_a_10_nm_film_percent": 30, "width_of_hyperbolic_range_eV": 0.0, "absorption_of_a_small_sphere_in_water_um2_per_um3": {"400 to 700 nm": 19, "700 to 1350 nm": 5.2}, "mean_interband_ε2_from_800_to_2500_nm": 38}, "structure": {"cell": {"a": 4.386, "b": 6.405, "c": 9.649}, "sites": [["Sc", "2a", 0, 0, 0], ["Sc", "2b", 0.5, 0, 0.2673], ["Mg", "2a", 0, 0, 0.4722], ["Zn", "2b", 0.5, 0, 0.8055], ["Zn", "4d", 0, 0.2119, 0.7314], ["Zn", "4e", 0.5, 0.2156, 0.5436]], "relaxed_in": "r²SCAN", "starting_structure": "a calculated one from the Open Quantum Materials Database"}, "ground_state": {"method": "r²SCAN", "program": "dft", "energy_above_hull_meV_per_atom": 63, "magnetic_order": "none"}, "notes_on_the_results": {"notes": ["The free electrons' plasma energy is 4.68 eV (5.3 along a, 4.2 along b and 4.5 along c). The plasmon is given for light polarised along a, where the crystal conducts best. That polarisation's ε₁ first rises through zero at 2.13 eV, but with an ε₂ of 16 that is too damped to count as a plasmon. The lowest zero that is sharp, or has little loss, is the plasmon at 13.23 eV.", "For light polarised along a, the ε₂ of the transitions between bands is already over 1 at 0.3 eV, the lowest energy that is looked at, so no onset is given. A clear window, in which it stays under 1 just above the plasmon, is looked for only where the plasmon lies under 5 eV.", "At 633 nm, by axis, ε is −2.2 + 17i along a, −6.6 + 16i along b and −10 + 15i along c. Depending on the polarisation, it reflects 54% along a, 59% along b and 66% along c, a contrast of 12 points.", "The absorption of a small sphere of it in water has no strong, clear peak between 0.5 and 5 eV, but rises to 56 μm² per μm³ by 5 eV. The sphere's plasmon needs ε₁ near −3.5 and a small ε₂.", "From 2.14 eV to 2.76 eV, ε₁ is negative for one polarisation and positive for another, and that is the widest of several such stretches. But to count as hyperbolic it has to be larger in size than ε₂ in both, and no such range is 0.05 eV wide. Within that stretch it comes nearest at 2.60 eV, where ε is 4.5 + 17i along a, −3.0 + 13i along b and −3.3 + 10i along c.", "The remaining notes are on the crystal's structure and ground state.", "The crystal's relaxation moved far from the starting structure."]}, "run_times": {"this_property": ["r²SCAN single point with independent-particle optics (8 atoms, 420 k-points, 210-point k-mesh for the optics, 100 bands, k·p interpolation between the k-points): 75 s on 4 vCPUs (AMD EPYC)."]}}